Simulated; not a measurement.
{"material": "amorphous Al₅₁Hf₂₄Si₁₆Nb₉ oxide", "family": "amorphous high-κ oxides", "design": {"base": "Al", "second": "Si", "second_percent": 16, "third": "Hf", "third_percent": 24, "fourth": "Nb", "fourth_percent": 9, "nitrogen": 0}, "nominal_atomic_percent": {"Al": 18.28, "Hf": 8.6, "Nb": 3.23, "O": 64.16, "Si": 5.73}, "method": "The learned potential PET-MAD-S 1.6 cooled 6 melts of about 102 atoms (starting temperature 2800 to 4400 K) at 62 to 96 K/ps, with its pressure corrected to DFT's, to 45% of their starting temperature, and then to 300 K in a few ps. r²SCAN+rVV10 then relaxed each glass's atoms and volume at 0 K. Springs kept the hot anions from pairing. So fast a quench leaves more disorder than a real glass has, and the composition may really crystallise or unmix. VASP then calculated the cells in r²SCAN+rVV10 at one k-point, without spin. A cell counts as relaxed if no force is over 0.15 eV/Å. A learned potential proposes how the ions follow a strain or a field, and directions in which it slides are pinned. That can leave one cell's modulus a fifth too high. The moduli are Voigt's averages, an upper bound. Neighbours are counted within 1.32 times the cation's usual distance to its three nearest anions, and their means are over the cations. The mean bond length averages each kind of bond's median. The formation energy is from the elements' crystals and molecules, whose runs had their own cutoff and k-meshes, with no correction. The electrons' responses are plain r²SCAN's. The spectrum is of independent electrons on a finer mesh, with the empty bands raised by HSE06's shift. Tauc's line is fitted where α is 30,000 to 200,000 per cm, and no gap is given where it ends well below the cells' lowest transitions. The index is at 633 nm, from ε∞ in a finite field, with that spectrum's dispersion.", "check_against_measurements": {"summary": "Against measurements on dense films and bulk glasses of oxides and oxynitrides, this method's mean error, and its root-mean-square error in a change, were: density 1% low and 5% (45 cases); Young's modulus 18% low and 21% (29 cases); index 1% high and 3% (34 cases); dielectric constant κ 3% low and 37% (76 cases); Tauc gap 13% low and 23% (31 cases, and 1 with no value). Over amorphous materials of all sorts, they were 1% high and 2% for 50 bond lengths, and 1% high and 13% for 53 coordination numbers. No formation energy or thermal conductivity was compared.", "properties": {"density": {"bar": "met", "least_change_taken_as_resolved": "12%"}, "Young's modulus": {"bar": "missed, with an error in a change of 21% (23% among films), against a bar of 11% and 64% for predicting no change", "least_change_taken_as_resolved": "26%"}, "refractive index": {"bar": "missed, with an error in a change of 4.1% among films, against a bar of 3.5% and 19% for predicting no change", "least_change_taken_as_resolved": "7%"}, "dielectric constant κ": {"bar": "missed, with an error in a change of 37% (45% among films), against a bar of 15% and 90% for predicting no change", "least_change_taken_as_resolved": "57%"}, "Tauc gap": {"bar": "missed, with an error in a change of 23%, against a bar of 9% and 39% for predicting no change", "least_change_taken_as_resolved": "26%"}, "mean bond length": {"bar": "missed, with an error in a change of 2.7% among films, against a bar of 2% and 22% for predicting no change", "least_change_taken_as_resolved": "4%"}, "mean coordination number": {"bar": "missed, with an error in a change of 13% (15% among films), against a bar of 10% and 69% for predicting no change", "least_change_taken_as_resolved": "17%"}}}, "density_g_per_cm3": {"mean": 4.889, "standard_error": 0.053, "cells": 6}, "youngs_modulus_gpa": {"mean": 126.187, "standard_error": 2.785, "cells": 6}, "refractive_index": {"mean": 1.816, "standard_error": 0.013, "cells": 4}, "static_dielectric_constant": {"mean": 11.054, "standard_error": 0.574, "cells": 4}, "tauc_gap_ev": {"mean": 4.576, "standard_error": 0.217, "cells": 4}, "mean_coordination": {"mean": 5.023, "standard_error": 0.037, "cells": 6}, "mean_bond_length_angstrom": {"mean": 1.892, "standard_error": 0.004, "cells": 6}, "formation_energy_ev_per_atom": {"mean": -3.248, "standard_error": 0.006, "cells": 6}, "reuss_lower_bound_on_youngs_modulus_gpa": 114.565, "neighbours": {"Al": {"O": {"number": 4.652, "median_distance_angstrom": 1.81}}, "Hf": {"O": {"number": 6.34, "median_distance_angstrom": 2.114}}, "Nb": {"O": {"number": 5.3, "median_distance_angstrom": 1.95}}, "O": {"Al": {"number": 1.322, "median_distance_angstrom": 1.81}, "Hf": {"number": 0.853, "median_distance_angstrom": 2.114}, "Nb": {"number": 0.269, "median_distance_angstrom": 1.95}, "Si": {"number": 0.36, "median_distance_angstrom": 1.629}}, "Si": {"O": {"number": 4.057, "median_distance_angstrom": 1.629}}}, "spectrum": {"note": "Near and below the gap it includes the defect states that so fast a quench leaves.", "photon_energy_ev": [3.6, 4.1, 4.6, 5.1, 5.6, 6.1, 6.6, 7.1, 7.6], "epsilon_2": [0.0, 0.0, 0.008, 0.11, 0.319, 0.729, 1.056, 1.552, 2.027]}, "notes_on_the_results": {"remarks": ["HSE06's highest filled and lowest empty levels at Γ, which may be a defect's, lie 4.84, 4.27, 4.51, 4.59 eV apart in the cells. It puts the six levels on each side of the gap 1.18 eV further apart, on average, than r²SCAN does.", "Tauc's line is fitted to the cells' mean r²SCAN spectrum of independent electrons, raised by that much, where α is 30,000 to 200,000 cm⁻¹. α first reaches 10,000 cm⁻¹ at 5.00 eV and 100,000 cm⁻¹ at 6.05 eV.", "The cells' own indices are 1.779, 1.816, 1.832, 1.838, and those cells' mean density is 4.908 g/cm³."]}, "run_times": ["melt and quench on the learned potential PET-MAD-S 1.6 (with VASP's single points, to correct its pressure), 6 runs (101 to 103 atoms): 5,442 to 5,612 s each on 4 vCPUs (AMD EPYC).", "r²SCAN+rVV10 relaxation in VASP, 6 runs (101 to 103 atoms): 413 to 745 s each on 16 vCPUs (AMD EPYC).", "r²SCAN response to a field in VASP, 4 runs (101 to 103 atoms): 1,507 to 1,905 s each on 16 vCPUs (AMD EPYC).", "r²SCAN+rVV10 force constants in VASP, 4 runs (101 to 103 atoms): 520 to 906 s each on 16 vCPUs (AMD EPYC).", "r²SCAN+rVV10 elastic constants in VASP, 6 runs (101 to 103 atoms): 662 to 1,101 s each on 16 vCPUs (AMD EPYC, Intel Xeon).", "HSE06 levels in VASP, 4 runs (101 to 103 atoms): 131 to 252 s each on 16 vCPUs (AMD EPYC, Intel Xeon).", "r²SCAN optical spectrum in VASP, 4 runs (101 to 103 atoms): 491 to 1,506 s each on 16 vCPUs (AMD EPYC, Intel Xeon)."]}